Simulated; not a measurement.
{"formula": "Zn2AlAsO6", "space_group": "C2/c", "property": "Seebeck coefficient against doping and temperature", "of": {"carriers": "electrons"}, "method": {"name": "Boltzmann equation at a constant relaxation time, on r²SCAN's bands with spin–orbit coupling", "program": "The DFT code and BoltzTraP2 26.3.1", "known_error": "In our only tests with gaps over 1 eV in r²SCAN, on three oxides and TiCoSb, whose gaps reach 2.2 eV, it fell short of all 14 measured coefficients, typically by a third."}, "notes": ["BoltzTraP2 interpolated the bands from 364 k-points that symmetry leaves distinct, and misses further points near the edges by about 2 meV.", "Each mass is that of one parabolic band with as many electrons and the same conductivity or Seebeck coefficient.", "The values without an axis are for grains of all orientations side by side. In so low a symmetry the axes are the conductivity's principal ones, which are found anew at each doping and temperature.", "While one sign of carrier conducts, the coefficient depends on how the relaxation time changes with energy, and not on its length. The second set of values has scattering in proportion to the density of states, which in doped crystals missed measurements by more, nearly always falling short, and sometimes had the wrong sign.", "The highest power factor is sought among the dopings of 10¹⁷ to 10²¹ per cm³ that give the coefficient the carriers' own sign, and leave the Fermi level within 0.5 eV of the gap.", "Doping only moves the Fermi level in the static crystal's bands, which is crude at 10²¹ per cm³. Phonon drag and polarons are left out, and whether the crystal can be so doped or so heated isn't calculated.", "The remaining notes are on the crystal's structure and ground state.", "The gap in r²SCAN is typically 20 to 30% too narrow, by our tests."], "caution": "Some of these results are doubtful; see the notes after them.", "values": {"net_doping_per_cm3": [1e+18, 1e+19, 1e+20, 1e+21], "seebeck_coefficient_microvolt_per_K": {"300 K": [-346, -162, -46, null], "600 K": [-436, -244, -88, null], "900 K": [-491, -296, -124, null]}, "seebeck_coefficient_with_scattering_by_density_of_states_microvolt_per_K": {"300 K": [-296, -122, -25, null], "600 K": [-386, -196, -53, null], "900 K": [-438, -244, -80, null]}, "seebeck_coefficient_by_axis_microvolt_per_K": {"best conducting": {"300 K": [-346, -162, -46, null], "600 K": [-436, -244, -88, null], "900 K": [-491, -296, -125, null]}, "second": {"300 K": [-346, -162, -46, null], "600 K": [-437, -244, -88, null], "900 K": [-491, -296, -124, null]}, "third": {"300 K": [-346, -162, -46, null], "600 K": [-436, -244, -88, null], "900 K": [-490, -295, -123, null]}}, "conductivity_over_relaxation_time_1e18_per_ohm_m_s": {"300 K": [0.087, 0.85, 7.7, null], "600 K": [0.083, 0.82, 7.6, null], "900 K": [0.08, 0.79, 7.4, null]}, "conductivity_over_relaxation_time_by_axis_1e18_per_ohm_m_s": {"best conducting": {"300 K": [0.088, 0.87, 7.9, null], "600 K": [0.085, 0.84, 7.7, null], "900 K": [0.081, 0.81, 7.5, null]}, "second": {"300 K": [0.088, 0.87, 7.9, null], "600 K": [0.085, 0.84, 7.7, null], "900 K": [0.081, 0.8, 7.5, null]}, "third": {"300 K": [0.083, 0.82, 7.4, null], "600 K": [0.08, 0.79, 7.3, null], "900 K": [0.077, 0.76, 7.1, null]}}, "fermi_level_above_the_conduction_band_bottom_eV": {"300 K": [-0.04, 0.04, 0.23, null], "600 K": [-0.13, 0.0, 0.22, null], "900 K": [-0.25, -0.06, 0.2, null]}, "conductivity_mass_in_electron_masses": {"300 K": [0.33, 0.33, 0.37, null], "600 K": [0.34, 0.34, 0.37, null], "900 K": [0.35, 0.36, 0.38, null]}, "seebeck_mass_in_electron_masses": {"300 K": [0.32, 0.32, 0.33, null], "600 K": [0.32, 0.32, 0.33, null], "900 K": [0.33, 0.33, 0.34, null]}, "highest_power_factor_over_relaxation_time_1e10_W_per_m_K2_s": {"300 K": 2.3, "600 K": 6.3, "900 K": 11}, "doping_at_that_power_factor_per_cm3": {"300 K": 2e+19, "600 K": 4e+19, "900 K": 8e+19}, "seebeck_coefficient_at_that_power_factor_microvolt_per_K": {"300 K": -131, "600 K": -136, "900 K": -136}, "gap_of_these_bands_eV": 3.07}, "structure": {"cell": {"a": 9.525, "b": 8.597, "c": 4.989, "beta": 97.34}, "sites": [["Zn", "8f", 0.1886, 0.0986, 0.2906], ["Al", "4e", 0, 0.4146, 0.25], ["As", "4e", 0, 0.7623, 0.25], ["O", "8f", 0.1003, 0.2667, 0.0804], ["O", "8f", 0.1033, 0.4153, 0.6149], ["O", "8f", 0.1238, 0.105, 0.6459]], "relaxed_in": "r²SCAN", "starting_structure": "a calculated one from the Alexandria database"}, "ground_state": {"method": "r²SCAN", "program": "dft", "energy_above_hull_meV_per_atom": 41, "magnetic_order": "none"}, "notes_on_the_results": {"notes": ["The bands have a gap of 3.07 eV, against a gap of 3.08 eV without spin–orbit coupling.", "Within 0.3 eV of their bottom, the conduction bands have minima at Γ (one valley).", "A null Seebeck coefficient at one doping is where the Fermi level would lie over 0.5 eV beyond the gap, which wasn't calculated."]}, "run_times": {"this_property": ["r²SCAN+SOC single point with band energies, 4 runs (20 atoms, 48 k-points): from 26 s (bands at 49 k-points) to 74 s (bands at 144 k-points) on 16 vCPUs (Intel Xeon), summing to 3.2 min.", "BoltzTraP2, band interpolation and Boltzmann transport (20 atoms, 12 bands, 364 irreducible k-points): 6 s on 4 vCPUs (AMD EPYC).", "BoltzTraP2, band interpolation and search for valleys (20 atoms, 12 bands, 364 irreducible k-points): 3 s on 4 vCPUs (AMD EPYC).", "Together these used 52 vCPU-minutes."]}}